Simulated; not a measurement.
{"formula": "Cu0.254Rh0.746", "space_group": "Fm-3m", "property": "random alloy", "of": {"alloy": "Cu1-xRhx", "x": 0.746}, "method": {"name": "r²SCAN on a special quasirandom cell of 63 atoms, at 0 K and without the entropy of mixing", "program": "The DFT code, and icet 4.0 for the arrangement", "known_error": "In our tests on six alloys of two metals, the mixing energy missed the measured or fitted one by 17 meV per atom on average, and by 48 in Cu–Au."}, "notes": ["Neither end member was found to have moments, and the cell was calculated without spin.", "The distances are means over each shared site's 12 nearest atoms.", "The formation energy is relative to fcc Rh and fcc Cu.", "Our list of phases has no other structure of this formula, so none was compared."], "values": {"mixing_energy_meV_per_atom": 50.4, "interaction_parameter_eV_per_shared_site": 0.266, "formation_energy_eV_per_atom": 0.05, "density_g_per_cm3": 11.62, "volume_Å3_per_atom": 13.28, "volume_above_vegards_law_percent": 1.2, "mean_nearest_neighbour_distances_Å": {"Cu–Cu": 2.62, "Cu–Rh": 2.66, "Rh–Rh": 2.66}}, "structure": {"cell": {"a": 3.759}, "sites": [[{"Cu": 0.254, "Rh": 0.746}, "4a", 0, 0, 0]], "relaxed_in": "r²SCAN", "starting_structure": "one between the relaxed Cu and Rh, both begun in the structure of Cu, which is a measured one from the Crystallography Open Database"}, "ground_state": {"method": "r²SCAN", "program": "dft", "energy_above_hull_meV_per_atom": 50}, "notes_on_the_results": {"notes": ["The mixing energy takes the end members on the cell's own k-points, and would be 50.8 meV per atom with them on their usual meshes. In our tests on small cells of metals, the k-points left errors of up to 4 meV per atom in the mixing energy.", "The structure is the supercell's average, in Cu's symmetry, and the atoms lie up to 0.06 Å from its sites. A learned potential took the relaxation's first steps, and DFT finished it."]}, "run_times": {"this_property": ["r²SCAN single point, 10 runs: from 1 s (1 atom, 9×9×9 k-mesh, spin-polarised) to 26 s (1 atom, 9,072 k-points) on 4 vCPUs, summing to 1.7 min.", "r²SCAN single point (63 atoms, 144 k-points): 92 min on 16 vCPUs (Intel Xeon).", "r²SCAN relaxation, 4 runs (1 atom): from 4 s (20×20×20 k-mesh, 4 steps) to 10 s (25×25×25 k-mesh, 2 steps) on 4 vCPUs, summing to 26 s.", "r²SCAN relaxation (63 atoms, 60 k-points, 6 steps): 39 min on 16 vCPUs (AMD EPYC).", "r²SCAN single point with band energies, 2 runs (1 atom): 2 s (16×16×16 k-mesh, bands at 515 k-points) and 2 s (15×15×15 k-mesh, bands at 413 k-points) on 4 vCPUs.", "The learned potential PET-MAD, first guess at the structure, which DFT may not use (1 atom): 15 s on 4 vCPUs (AMD EPYC).", "The learned potential PET-MAD, relaxations of the shaken end members, with the choice of their supercell (63 atoms): 46 s on 4 vCPUs (AMD EPYC).", "icet and the learned potential PET-MAD, search for a special quasirandom structure, and its relaxation to start DFT from (63 atoms): 38 s on 4 vCPUs (AMD EPYC).", "Together these used 35 vCPU-hours.", "Its runs, timed or not, include those on its pure end members."]}}